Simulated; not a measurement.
{"formula": "Ag2HgGeSe2S2", "space_group": "C2", "property": "Raman spectrum", "method": {"name": "harmonic modes at Γ, from force constants by displacements in r²SCAN+rVV10, and Born charges and Raman tensors by perturbation theory in r²SCAN, with Placzek's formula for a powder's areas at 532 nm and 300 K, off resonance", "program": "The DFT code, with our own scripts for the modes, their symmetries and their areas", "known_error": "In our tests on 40 insulators, half of 110 measured Raman lines were met within 1.4%, and nine in ten within 7%."}, "notes": ["Strongest means of largest area. Widths aren't calculated, and a narrow line may stand taller.", "Only a few kinds of bond are examined in naming a mode's motion, so it may also stretch others.", "Stability away from Γ wasn't calculated.", "The values leave out spin–orbit coupling.", "The remaining notes are on the crystal's structure and ground state.", "r²SCAN+rVV10 puts Cu's and Ag's filled d levels too high, so such a compound's gap is typically 0.6 to 1.1 eV too narrow, and can close."], "caution": "Some of these results are doubtful; see the notes after them.", "structure": {"cell": {"a": 12.978, "b": 5.687, "c": 5.764, "beta": 115.45}, "sites": [["Ag", "4c", 0.2427, 0, 0.2915], ["Hg", "2a", 0, 0.3998, 0], ["Ge", "2b", 0, 0.9313, 0.5], ["Se", "4c", 0.1313, 0.1796, 0.829], ["S", "4c", 0.1072, 0.7241, 0.3598]], "relaxed_in": "r²SCAN+rVV10", "starting_structure": "a calculated one from the Open Quantum Materials Database"}, "values": {"lines_allowed_by_symmetry": 21, "strongest_line_cm-1": null, "strongest_line_percent_of_area": null, "strongest_line_efficiency_1e-9_per_cm_per_sr": null, "total_efficiency_1e-9_per_cm_per_sr": null, "lines": [{"frequency_cm-1": 23, "symmetry": "B", "area_percent_of_strongest": null, "kinetic_energy_and_motion": "Hg 46%, Ag 36%"}, {"frequency_cm-1": 26, "symmetry": "A", "area_percent_of_strongest": null, "kinetic_energy_and_motion": "Ag 50%, Hg 38%"}, {"frequency_cm-1": 41, "symmetry": "B", "area_percent_of_strongest": null, "kinetic_energy_and_motion": "Hg 55%"}, {"frequency_cm-1": 41, "symmetry": "A", "area_percent_of_strongest": null, "kinetic_energy_and_motion": "Ag 70%"}, {"frequency_cm-1": 55, "symmetry": "B", "area_percent_of_strongest": null, "kinetic_energy_and_motion": "Ag 84%"}, {"frequency_cm-1": 62, "symmetry": "A", "area_percent_of_strongest": null, "kinetic_energy_and_motion": "Ag 83%"}, {"frequency_cm-1": 100, "symmetry": "A", "area_percent_of_strongest": null, "kinetic_energy_and_motion": "Se 35%, Ag 30%, Hg 17%"}, {"frequency_cm-1": 108, "symmetry": "B", "area_percent_of_strongest": null, "kinetic_energy_and_motion": "Ag 40%, Se 26%, Ge 23%"}, {"frequency_cm-1": 126, "symmetry": "B", "area_percent_of_strongest": null, "kinetic_energy_and_motion": "Ag 34%, Ge 20%, Se 19%"}, {"frequency_cm-1": 151, "symmetry": "B", "area_percent_of_strongest": null, "kinetic_energy_and_motion": "Se 75%"}, {"frequency_cm-1": 157, "symmetry": "A", "area_percent_of_strongest": null, "kinetic_energy_and_motion": "Se 75%"}, {"frequency_cm-1": 166, "symmetry": "A", "area_percent_of_strongest": null, "kinetic_energy_and_motion": "Se 80%"}, {"frequency_cm-1": 183, "symmetry": "B", "area_percent_of_strongest": null, "kinetic_energy_and_motion": "Se 62%, Ge 15%"}, {"frequency_cm-1": 224, "symmetry": "B", "area_percent_of_strongest": null, "kinetic_energy_and_motion": "S 89%"}, {"frequency_cm-1": 227, "symmetry": "A", "area_percent_of_strongest": null, "kinetic_energy_and_motion": "Se 58%, Ge 28%"}, {"frequency_cm-1": 241, "symmetry": "B", "area_percent_of_strongest": null, "kinetic_energy_and_motion": "S 73%, Se 15%"}, {"frequency_cm-1": 255, "symmetry": "A", "area_percent_of_strongest": null, "kinetic_energy_and_motion": "S 88%"}, {"frequency_cm-1": 257, "symmetry": "B", "area_percent_of_strongest": null, "kinetic_energy_and_motion": "Ge 56%, Se 27%, S 15%"}, {"frequency_cm-1": 258, "symmetry": "A", "area_percent_of_strongest": null, "kinetic_energy_and_motion": "S 81%"}, {"frequency_cm-1": 350, "symmetry": "A", "area_percent_of_strongest": null, "kinetic_energy_and_motion": "S 82%, Ge 18%; stretches Ge–S"}, {"frequency_cm-1": 376, "symmetry": "B", "area_percent_of_strongest": null, "kinetic_energy_and_motion": "S 66%, Ge 33%; stretches Ge–S"}], "optical_modes_by_where_symmetry_allows_them": {"Raman and infrared": "10A + 11B"}, "mean_electronic_permittivity": 8.83}, "ground_state": {"method": "r²SCAN+rVV10", "program": "dft", "energy_above_hull_meV_per_atom": 21, "magnetic_order": "none"}, "notes_on_the_results": {"notes": ["In r²SCAN+rVV10 the least direct gap is only 0.51 eV, under our limit of 0.7 eV, below which a response of third order depends strongly on the gap, and may not be converged. So the lines' areas are unsettled, and nothing that rests on them counts as a value.", "Its lines under 50 cm⁻¹ aren't counted among the strongest, in the shares or in the efficiencies. They lie close to the laser's own line, and their areas go nearly as the inverse square of an unsure frequency. As calculated, and in percent of the strongest line above 50 cm⁻¹, those areas are 187 at 23, 179 at 26, 65 at 41 and 44 at 41 cm⁻¹.", "By the unsettled areas, the line of largest area above 50 cm⁻¹, at 227 cm⁻¹ and of symmetry A, has an efficiency of 9165 × 10⁻⁹ per cm and steradian, and 26% of the area of all the transverse lines above 50 cm⁻¹. Together, they have 35430 × 10⁻⁹ per cm and steradian.", "In the vibration at 227 cm⁻¹, with the largest move of an atom taken as 0.1 Å, the first-order changes of length include +0.16 Å for Ge–Se (2.39 Å long), −0.02 Å for Hg–Se (2.62 Å long), −0.05 Å for Ag–Se (2.63 to 2.73 Å long) and −0.07 Å for Hg–S (2.68 Å long).", "With a least direct gap of only 0.51 eV in r²SCAN+rVV10, the Raman strengths are rough, and in our test a gap of 1.2 eV gave ZnO the wrong strongest line. They grow fast as a gap narrows, so any error in the gap shows in them, and a laser of 2.33 eV that is near the real gap, or above it, gives other strengths, by resonance.", "Polar modes are given at their transverse frequencies, with only the Raman area that is scattered within about 15 cm⁻¹ of those. Their longitudinal and oblique waves scatter at other frequencies, up to 394 cm⁻¹, and are left out of the lines, the total and the shares.", "The remaining notes are on the crystal's structure and ground state.", "The crystal's relaxation moved far from the starting structure."]}, "run_times": {"this_property": ["r²SCAN+rVV10 finite-difference Γ-point phonons with their ground state (8 atoms, 200 k-points): 3.1 min on 16 vCPUs (AMD EPYC).", "r²SCAN DFPT permittivity and Born charges with their ground state (8 atoms, 200 k-points, further k-points of its own for the field's response): 72 s on 16 vCPUs (AMD EPYC).", "r²SCAN DFPT Raman tensors and χ⁽²⁾ with their ground state (8 atoms, 4×4×4 k-mesh, 9×9×9 k-mesh for the density and further k-points of its own for the field's response): 11 min on 16 vCPUs (AMD EPYC).", "Together these used 4.0 vCPU-hours."]}}